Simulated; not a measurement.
{"formula": "BaNiFeF7", "space_group": "Cc", "property": "Bader charges", "method": {"name": "r²SCAN+U (U = 2.4 eV on Ni and 2.5 eV on Fe), with Bader's analysis of the density", "program": "our DFT code", "known_error": "In our tests on over 100 crystals, our DFT code's and VASP's mean charges of an element differed by 0.01 e in the median, and by about 0.3 e at most, in perchlorates, where our DFT code's match a calculation with all the electrons."}, "notes": ["A Bader charge is not an oxidation state: in a salt it's usually smaller, and in an alloy it also counts how the atoms share the space.", "Our own script averages the atoms' charges, and gives any maximum of the density on a bond between two like atoms of a non-metal or metalloid to those atoms.", "The remaining notes are on the crystal's structure and ground state.", "In our tests on five chlorides and bromides, the gap in r²SCAN with a U was up to 1.5 eV too narrow. We have tested no fluoride, whose gap may be several eV too narrow.", "r²SCAN+U can choose the wrong magnetic order, or give one to a crystal that really has none."], "structure": {"cell": {"a": 10.822, "b": 9.839, "c": 5.569, "beta": 117.77}, "sites": [["Ba", "4a", 0, 0.1808, 0], ["Ni", "4a", 0.1925, 0.3968, 0.6271], ["Fe", "4a", 0.3164, 0.1139, 0.8651], ["F", "4a", 0.0018, 0.3085, 0.507], ["F", "4a", 0.1271, 0.4415, 0.2412], ["F", "4a", 0.139, 0.0415, 0.7683], ["F", "4a", 0.2581, 0.2796, 0.9809], ["F", "4a", 0.2576, 0.2119, 0.5267], ["F", "4a", 0.3745, 0.0461, 0.2374], ["F", "4a", 0.3807, 0.4586, 0.7348]], "relaxed_in": "r²SCAN+U (U = 2.4 eV on Ni and 2.5 eV on Fe)", "starting_structure": "a calculated one from the Open Quantum Materials Database"}, "values": {"mean_charges_e": {"Ba": 1.77, "Ni": 1.49, "Fe": 2.13, "F": -0.77}, "mean_basin_volumes_Å3": {"Ba": 23.3, "Ni": 8.8, "Fe": 7.2, "F": 13.1}}, "ground_state": {"method": "r²SCAN+U", "program": "our DFT code", "energy_above_hull_meV_per_atom": 12, "magnetic_order": "antiferromagnetic"}, "run_times": {"this_property": ["Our DFT code, r²SCAN+U single point with Bader charges (40 atoms, 84 k-points, spin-polarised): 3.8 min on 16 vCPUs (AMD EPYC)."]}}